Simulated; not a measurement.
{"formula": "Ba2InZrO6", "space_group": "P4/mmm", "property": "relaxed structure and formation energy", "method": {"name": "r²SCAN", "program": "dft", "known_error": "On oxides and halides in our tests, it missed measured formation enthalpies by 0.07 eV per atom and volumes by 1% on average. Its competing phases and elements may have used any of our builds. Put on one zero, their energies agreed within 0.13 meV per atom in nine of ten, but about one magnetic run in fifty ended in another state."}, "notes": ["A learned potential took the relaxation's first steps, and DFT finished it. No distortion of lower symmetry was looked for, except any that an order of spins or orbitals brings, so the crystal may be unstable against one.", "The hull is built from a list of measured and predicted phases of these elements, in the same method. Most of those were relaxed by a learned potential and then loosely by DFT, which in a few left the potential's cell as it was.", "In our tests the cohesive energies of 22 transition metals missed by 0.4 eV per atom on average, and a compound carries its elements' errors in proportion.", "The states at the Fermi level are averaged over about 0.1 eV.", "A label such as O1 counts that element's sites, in the structure's order.", "r²SCAN can give a metal moments that are too large, or that the real one lacks, and can choose the wrong order."], "caution": "Some of these results are doubtful; see the notes after them.", "structure": {"cell": {"a": 4.219, "c": 8.438}, "sites": [["Ba", "2g", 0, 0, 0.2433], ["In", "1c", 0.5, 0.5, 0], ["Zr", "1d", 0.5, 0.5, 0.5], ["O", "2e", 0, 0.5, 0.5], ["O", "2f", 0, 0.5, 0], ["O", "2h", 0.5, 0.5, 0.2552]], "relaxed_in": "r²SCAN", "before_relaxation": {"source": "a calculated one from the Alexandria database", "space_group": "P4/mmm", "cell": {"a": 4.273, "c": 8.566}, "sites": [["Ba", "2g", 0, 0, 0.2425], ["In", "1c", 0.5, 0.5, 0], ["Zr", "1d", 0.5, 0.5, 0.5], ["O", "2e", 0, 0.5, 0.5], ["O", "2f", 0, 0.5, 0], ["O", "2h", 0.5, 0.5, 0.2558]]}}, "values": {"formation_energy_eV_per_atom": -2.802, "energy_above_hull_meV_per_atom": 68, "cohesive_energy_eV_per_atom": 5.72, "band_gap_eV": 0.0, "states_at_fermi_level_per_eV_per_atom": 0.48, "unenhanced_sommerfeld_coefficient_mJ_per_K2_per_mol_of_atoms": 1.14, "density_g_per_cm3": 6.38, "volume_Å3_per_atom": 15.02, "magnetic_order": "ferromagnetic", "kind_of_order_is_decided_in_this_method": true, "net_moment_μB_per_formula_unit": 0.98, "dimensions_of_bonding": 3, "is_polar": false, "nearest_neighbours_Å": {"Zr–O": 2.07, "In–O": 2.11, "Ba–O": 2.94}, "neighbours": {"Ba": "12 O (4 at 2.94, 4 at 2.99 and 4 at 3.02 Å) [BaO₁₂ cuboctahedron]", "In": "6 O (4 at 2.11 and 2 at 2.15 Å) [InO₆ octahedron]", "Zr": "6 O (2 at 2.07 and 4 at 2.11 Å) [ZrO₆ octahedron]", "O1": "2 Zr at 2.11 Å (180° apart) and 4 Ba at 3.02 Å", "O2": "2 In at 2.11 Å (180° apart) and 4 Ba at 2.94 Å", "O3": "1 Zr at 2.07 Å, 1 In at 2.15 Å (Zr–O–In 180°) and 4 Ba at 2.99 Å"}, "shortest_distances_of_other_pairs_Å": {"Ba–In": 3.62, "Ba–Zr": 3.69}, "lowest_mixture_of_other_formulas": [{"formula": "BaZrO3", "space_group": "Pm-3m", "share_of_atoms": 0.5, "formation_energy_eV_per_atom": -3.596, "structure_is_from": "the Materials Project"}, {"formula": "BaIn2O4", "space_group": "P2_1/m", "share_of_atoms": 0.35, "formation_energy_eV_per_atom": -2.17, "structure_is_from": "OQMD"}, {"formula": "BaO2", "space_group": "I4/mmm", "share_of_atoms": 0.15, "formation_energy_eV_per_atom": -2.087, "structure_is_from": "the Materials Project"}], "energy_above_that_mixture_meV_per_atom": 68}, "notes_on_the_results": {"notes": ["Through its 12 O, Ba shares faces with 6 Ba, 4 In and 4 Zr, and corners with 12 Ba. Through its 6 O, In shares faces with 8 Ba, and corners with 4 In (In–O–In 180°) and 2 Zr. Through its 6 O, Zr shares faces with 8 Ba, and corners with 2 In and 4 Zr (Zr–O–Zr 180°).", "The formation energy is relative to bcc Ba, tetragonal In, ω-Zr (lower in r²SCAN than its usual form) and O₂ molecules.", "Another structure of this formula, one from the Materials Project in space group Fm-3m, lies 1 meV per atom below the crystal, which counts as a tie, and has nearly the same volume.", "The crystal's carriers and moments are those of holes in its anions' p bands. A functional without exact exchange spreads such holes too far, and so can a hybrid on the same symmetric structure. A real crystal would probably trap them, on single anions or in bonds between two, and not be a magnetic metal."]}, "run_times": {"relaxation_and_ground_state": ["The learned potential PET-MAD, first guess at the structure, which DFT may not use (10 atoms): 13 s on 4 vCPUs (Intel Xeon).", "r²SCAN single point, 14 runs: from 8 s (10 atoms, 64 k-points, spin-polarised) to 59 s (10 atoms, 128 k-points, spin-polarised, light settings) on 4 vCPUs, summing to 5.8 min.", "r²SCAN single point (20 atoms, 75 k-points, spin-polarised, light settings): 10 s on 16 vCPUs (AMD EPYC).", "r²SCAN relaxation, 2 runs (10 atoms, 4 steps): 7 s (576 k-points) and 9 s (294 k-points, spin-polarised) on 16 vCPUs.", "r²SCAN single point with band energies, 2 runs (10 atoms, 576 k-points, spin-polarised): 9 s (bands at 28 k-points) and 20 s (bands at 158 k-points) on 16 vCPUs.", "Together these used 39 vCPU-minutes."]}}